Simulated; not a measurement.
{"formula": "PdSbO4", "space_group": "P2/c", "property": "Mössbauer parameters", "of": {"nucleus": "121Sb"}, "method": {"name": "r²SCAN", "program": "dft", "known_error": "In our tests its isomer shifts missed 16 measured ones by 0.5 mm/s on average, and its quadrupole couplings missed 83 measured ones of various elements, three of them Sb's, by 10% in the median."}, "notes": ["The parameters are for atoms at rest. Velocities are for the γ ray of 37.13 keV. The coupling is eQVzz, for the ground level's tabulated quadrupole moment Q of −543 mb (Stone, IAEA, INDC(NDS)-0833, 2021).", "The hyperfine field rests on the calculated magnetic order, leaves out its orbital and dipolar parts, and isn't given as a value. At Sb in Pd₂MnSb it was 15% too large (Phys. Rev. C 13, OSTI 7362589).", "The isomer shift is against InSb, from the density at the nucleus by a straight line that is fitted to the measured shifts of 16 sites. In our tests that line put InSb itself at +0.47 mm/s, and not at zero. How well it ranks similar crystals hasn't been tested.", "Spin–orbit coupling is left out, which can move the gradients at and beside Sb. In our tests it moved some heavy elements' by next to nothing, and Bi's in Bi₂Se₃ by over half.", "The gradients are those of the magnetic state, whose order, uneven filling of the orbitals or slight distortion can give a site a gradient or an asymmetry that the structure's symmetry forbids.", "The remaining notes are on the crystal's structure and ground state.", "r²SCAN can choose the wrong magnetic order, or give one to a crystal that really has none."], "caution": "The crystal's structure or ground state is in some doubt; see the notes after the results.", "structure": {"cell": {"a": 4.647, "b": 5.758, "c": 5.177, "beta": 93.55}, "sites": [["Pd", "2e", 0, 0.1539, 0.25], ["Sb", "2f", 0.5, 0.6548, 0.25], ["O", "4g", 0.2386, 0.114, 0.5818], ["O", "4g", 0.2758, 0.3941, 0.0641]], "relaxed_in": "r²SCAN", "starting_structure": "a calculated one from the Open Quantum Materials Database"}, "values": {"sites": {"Sb": {"isomer_shift_mm_per_s": 7.09, "quadrupole_coupling_mm_per_s": 1.27, "Vzz_1e21_V_per_m2": -2.9, "asymmetry": 0.63, "Vzz_axis": "at 51° to its shortest bond (to O)", "contact_hyperfine_field_T": null}}}, "ground_state": {"method": "r²SCAN", "program": "dft", "energy_above_hull_meV_per_atom": 43, "magnetic_order": "antiferromagnetic"}, "notes_on_the_results": {"notes": ["At Sb the calculation gives a contact hyperfine field of zero.", "By Löwdin's projections, Sb's valence shell holds 1.03 s and 1.75 p electrons, of which the p orbital along the axis of Vzz holds 0.59 electrons, and the two across it 0.58 each on average. These counts move charge from anions to cations, so they compare only between sites with like neighbours, and to about 0.03 electron. In our tests an imbalance of under 0.2 electron followed the gradient poorly. In a few test crystals an s electron was worth about −19 mm/s of shift, and a p electron +1.", "The remaining notes are on the crystal's structure and ground state.", "The crystal lies 43 meV per atom above another structure of this formula, one from OQMD in space group I4_1md.", "Without a U, the gap in r²SCAN of a compound with moments on an open d shell can be several times too narrow."]}, "run_times": {"this_property": ["r²SCAN single point with electric field gradients (24 atoms, 336 k-points, spin-polarised): 58 s on 16 vCPUs (AMD EPYC).", "r²SCAN single point (24 atoms, 336 k-points, spin-polarised): 70 s on 16 vCPUs (AMD EPYC).", "Together these used 34 vCPU-minutes."]}}